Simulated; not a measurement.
{"formula": "CaTiSiO5", "space_group": "C2/c", "property": "the elastic constants, and the bulk, shear and Young's moduli", "method": {"name": "small strains, starting from the crystal as relaxed in r²SCAN", "program": "our DFT code", "run_in": "r²SCAN", "as_run": ["Our DFT code strained the relaxed crystal, in r²SCAN."], "by_quantity": ["bulk modulus: r²SCAN, Hill's mean"], "in_general": "The cell is strained slightly along each independent direction, its atoms are relaxed, and the elastic constants are read from the stresses, in the ground state's own method and magnetic order. The moduli are Hill's means for a dense polycrystal at 0 K. They say how a perfect crystal gives at first, and nothing of when it yields or breaks. Our DFT code, VASP or ABINIT gives the forces and stresses, and our own scripts fit the constants to them. Outside our DFT code they also relax the atoms, and they correct VASP's stress for its cutoff."}, "notes": ["Our DFT code strained the relaxed crystal, in r²SCAN."], "values": {"bulk_modulus_in_GPa": 136, "shear_modulus_in_GPa": 75, "Young's_modulus_in_GPa": 191}, "structure": {"cell": {"a": 6.574, "b": 8.697, "c": 7.038, "beta": 113.81}, "sites": [["Ca", "4e", 0, 0.3296, 0.25], ["Ti", "4a", 0, 0, 0], ["Si", "4e", 0, 0.681, 0.25], ["O", "4e", 0, 0.0702, 0.25], ["O", "8f", 0.1013, 0.2125, 0.6169], ["O", "8f", 0.1853, 0.4352, 0.9102]], "relaxed_in": "r²SCAN", "starting_structure": "a calculated one from the Materials Project"}, "notes_on_the_results": {"notes": ["Elastic constants in GPa (atoms relaxed under strains of about 1%, x along a and y in the plane of a and b): C₁₁ = 208, C₁₂ = 80.6, C₁₃ = 65.4, C₂₂ = 331, C₂₃ = 91.3, C₃₃ = 257, C₄₄ = 53.9, C₅₅ = 106, C₆₆ = 72.0, C₁₅ = 47.2, C₂₅ = 8.3, C₃₅ = −17.6, C₄₆ = 25.4.", "A polycrystal, by Hill's mean: bulk modulus 136 GPa, shear modulus 75.5 GPa, Young's modulus 191 GPa, Poisson's ratio 0.27."]}, "run_times": {"this_calculation": ["Our DFT code, r²SCAN relaxation in a fixed cell for the elastic constants, 9 runs (16 atoms, 96 k-points): from 5 s (1 step) to 33 s (5 steps) on 16 vCPUs, summing to 1.7 min."]}}